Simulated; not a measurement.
{"formula": "Ta2MoSi6", "space_group": "C222", "property": "electric field gradients and quadrupole couplings", "method": {"name": "r²SCAN", "program": "dft", "known_error": "In our tests on 74 crystals, 83 quadrupole couplings of various elements lay typically 10% from the measured ones, and within 25% four times in five, though small ones can be far off."}, "notes": ["The gradients are for atoms at rest. Vzz is the tensor's principal value of largest size. A coupling is the size of eQVzz/h, for the isotope's tabulated quadrupole moment Q (Stone, IAEA, INDC(NDS)-0833, 2021). A site's number counts its element's sites in the structure's order.", "Spin–orbit coupling is left out, which can move the gradients at and beside Ta. In our tests it moved some heavy elements' by next to nothing, and Bi's in Bi₂Se₃ by over half."], "caution": "Some of these results are doubtful; see the notes after them.", "values": {"sites": {"Ta": {"Vzz_1e21_V_per_m2": -8.68, "asymmetry": 0.28, "isotope": "181Ta", "quadrupole_coupling_size_MHz": 665, "highest_NQR_line_MHz": 141}, "Mo": {"Vzz_1e21_V_per_m2": -2.86, "asymmetry": 0.87, "Vzz_axis": "along a", "isotope": "95Mo", "quadrupole_coupling_size_MHz": 1.52, "highest_NQR_line_MHz": 0.412}, "Si1": {"Vzz_1e21_V_per_m2": -3.42, "asymmetry": 0.24}, "Si2": {"Vzz_1e21_V_per_m2": -1.96, "asymmetry": 0.94}}}, "structure": {"cell": {"a": 4.702, "b": 8.243, "c": 6.525}, "sites": [["Ta", "4k", 0.25, 0.25, 0.6646], ["Mo", "2a", 0, 0, 0], ["Si", "4g", 0, 0.34, 0], ["Si", "8l", 0.2407, 0.4222, 0.3312]], "relaxed_in": "r²SCAN", "starting_structure": "a calculated one, made by putting other elements into a structure from the Materials Project or the Crystallography Open Database and relaxing it with the learned potential PET-OMat"}, "ground_state": {"method": "r²SCAN", "program": "dft", "energy_above_hull_meV_per_atom": 27, "magnetic_order": "none"}, "notes_on_the_results": {"notes": ["By Löwdin's projections, Mo's d orbitals hold 5.63 electrons, and dxy + dx²−y² − (dxz + dyz)/2 − dz² is −0.06, with z along the axis of Vzz. These counts move charge from anions to cations, so they compare only between sites with like neighbours, and to about 0.03 electron. A positive imbalance makes Vzz more positive, but uneven p orbitals, which aren't counted, often outweigh it.", "At Ta, Si1 and Si2, a coarser mesh of k-points may change the gradient by up to a quarter, or by 0.04 × 10²¹ V/m² where it is small.", "Where the asymmetry is near 1, Vzz's sign and axis say little."]}, "run_times": {"this_property": ["r²SCAN single point with electric field gradients, 2 runs (9 atoms): 12 s (1,512 k-points) and 19 s (3,200 k-points) on 16 vCPUs (AMD EPYC).", "r²SCAN single point (9 atoms, 756 k-points): 36 s on 4 vCPUs (AMD EPYC).", "Together these used 11 vCPU-minutes."]}}